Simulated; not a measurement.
{"formula": "Ta3O7F", "space_group": "Cmmm", "property": "spin–orbit splittings at the band edges", "method": {"name": "r²SCAN with spin–orbit coupling", "program": "dft", "known_error": "In our tests on 11 semiconductors with no atom heavier than tellurium, r²SCAN's split-off energies were typically 5% under the measured ones (in Carrier and Wei, arXiv:cond-mat/0403409), while its gaps are usually too narrow, and its spin splittings have had only one test against measurement (Sakano et al., arXiv:1205.3005)."}, "notes": ["The bands, and so the gap, were made self-consistent with spin–orbit coupling, with no atom moved.", "The crystal has an inversion, which with time reversal keeps every level twofold, so no band's spins are split.", "Coordinates of k are in the reciprocal axes of the conventional cell.", "The remaining notes are on the crystal's structure and ground state.", "The gap in r²SCAN is typically 20 to 30% too narrow, by our tests."], "caution": "The crystal's structure or ground state is in some doubt; see the notes after the results.", "structure": {"cell": {"a": 6.443, "b": 10.71, "c": 3.843}, "sites": [["Ta", "2a", 0, 0, 0], ["Ta", "4i", 0, 0.302, 0], ["O", "2d", 0, 0, 0.5], ["O", "4j", 0, 0.3147, 0.5], ["O", "8p", 0.1913, 0.1463, 0], ["F", "2b", 0.5, 0, 0]], "relaxed_in": "r²SCAN", "starting_structure": "a calculated one from the Materials Project"}, "values": {"r²SCAN_gap_without_the_coupling_eV": 2.79, "r²SCAN_gap_with_the_coupling_eV": 2.78, "valence_top_at": "zone-boundary point k = (0, 1, 0.5)", "conduction_bottom_at": "zone-boundary point k = (0.5, 0.5, 0)", "valence_spin_splitting_meV": 0, "valence_spin_splitting_coefficient_α_eV_Å": 0, "conduction_spin_splitting_meV": 0, "conduction_spin_splitting_coefficient_α_eV_Å": 0}, "ground_state": {"method": "r²SCAN", "program": "dft", "energy_above_hull_meV_per_atom": 0, "magnetic_order": "none"}, "notes_on_the_results": {"notes": ["Without the coupling, neither edge is a threefold level that lies clear of the other bands, so no split-off energy is given.", "The remaining notes are on the crystal's structure and ground state.", "Learned potentials relaxed some other structures of this formula and put them higher, and DFT didn't calculate them, so one may still be lower."]}, "run_times": {"this_property": ["r²SCAN+SOC single point with band energies (11 atoms, 72 k-points, with a search for the band edges over many further k-points): 8 s on 16 vCPUs (AMD EPYC)."]}}